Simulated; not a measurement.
{"material": "amorphous SiO₂/largely crystalline HfO₂ with an oxide layer of 50% Na and 50% Tc, at 10.9×10¹⁴ cations/cm²", "family": "thinner and thicker dipole layers between amorphous silica and largely crystalline hafnia", "design": {"dopant": "Na", "codopant": "Tc", "share": 50, "cations": 12}, "added_cations_1e14_per_cm2": {"Na": 5.44, "Tc": 5.44}, "method": "Learned potentials made this structure. NEP89 quenched the two films, and PET-MAD relaxed them, and then, with every mass set to 25 u, melted the middle of the stack at 5000 K, held it at 3200 K for 4.5 ps, cooled it to 1400 K in 9 ps and then to 100 K, and relaxed it. r²SCAN at 500 eV (PAW, Γ point, dipole correction) then relaxed it for up to 12 steps, towards 0.12 eV/Å. Atoms tagged 0 stayed where the potentials put them, and those tagged 2 moved as one body. The undoped stacks' and crystalline oxides' values were calculated beforehand in the DFT code, with the same PAW files. A threshold shift is the vacuum step of a blank, which is the same stack with a layer of HfO₂, less this stack's. In trials with Tc alone, at eight cations a cell, no chain of bonds joined the silica to the hafnia in 8 of 11 cells. The shift of such a cell is that of two separate faces with the oxide between them, and not of a bonded gate stack. The blank's layer has as many cations as this one. What HSE06 adds to the blank is taken from a blank with eight. No cell was tested for whether bonds still join the silica to the hafnia.", "check_against_measurements": "At this dose the method failed its check. With La, Al and Y, mean shifts from the blank were 0.37 V off, where predicting no shift gives 0.29, though the three came out in the measured order. From the stack with no layer, which wasn't the check's zero, they were 0.20 V off. The measured values were interpolated or scaled from other doses, and the other elements and quantities are unchecked at this one. No measured shift was compared for Na. No measured shift was compared for Tc.", "limits": "There is no silicon channel, gate metal or fixed charge, and the layer was put at the interface by hand. The potentials have no explicit long-range electrostatics. PET-MAD's energies favour large dipoles more than r²SCAN's do, so it probably exaggerates differences between layers. The slab's free faces can set its gap. The melt's height is fixed by an assumed volume for each oxide, which the added thickness mostly repeats.", "note": "This is one small glass. Its step scatters from glass to glass by 0.6 to 1.2 V, depending on the layer, so only the mean of many is a prediction. A state's shares are as the DFT code divides it among the atoms, and another division would give other shares.", "zero_of_the_shifts": "The blank only adds HfO₂ to HfO₂, which should shift nothing, yet its vacuum step lies 0.41 ± 0.05 V from that of the stack with no layer, for an unknown cause. So the zero of these shifts is unsure by about that much, and those from the blank were mostly more negative than the measured ones.", "r2SCAN": {"vacuum_step_hafnia_less_silica_eV": -0.765, "slab_gap_eV": 0.499, "highest_filled_state_shares": {"O": 0.9, "Si": 0.0, "Hf": 0.05, "Na": 0.05, "Tc": 0.01}, "lowest_empty_state_shares": {"O": 0.46, "Si": 0.0, "Hf": 0.03, "Na": 0.0, "Tc": 0.51}, "threshold_shift_V": -1.029, "largest_force_left_eV_per_angstrom": 1.016, "dopants": {"Na": {"effective_coordination_number": 4.57, "oxygen_bond_angstrom": 2.392, "share_of_its_oxygens_on_Si": 0.09, "share_of_its_oxygens_on_Hf": 0.43}, "Tc": {"effective_coordination_number": 4.0, "oxygen_bond_angstrom": 1.723, "share_of_its_oxygens_on_Si": 0.0, "share_of_its_oxygens_on_Hf": 0.25}}, "Si_O_Si_bridges": 48, "oxygens_on_one_Si": 0, "O_O_bonds": 0}, "structure_from_the_learned_potentials": {"cell_angstrom": [10.5, 10.5, 33.0], "elements": "O O O O O O O O O O Si O O Si O Si O Si Si Si O O Si O Si Si O O O O O O O O O Si Si Si Si O O O O Si Si Si Si O O O O O O Si O Si Si Si O Si Si O O O Si O O O O O O O O O Hf O O Hf O O O O Hf Hf O Hf Hf O O O O O O O Hf Hf Hf O O O Hf O O O O Hf O O O O O Hf Hf O O O O Hf O O O Hf Hf O O Hf Hf O O O Hf O Hf O O Hf Hf O Hf O Hf O O O Na O Tc O O O O O O Na Na O Tc O O Na O Na O Tc Tc Tc O O O O O O O O O Tc O Na O O", "tags": "111111010110011001101100110001111110100000001100101011010100010101000000212212122222111121121111122112211112221212222211212122112222211111212211111111111111111111111111111111111111", "positions_angstrom": [[1.87, 5.61, 12.624], [4.425, 6.583, 13.138], [9.499, 10.263, 11.175], [1.451, 0.333, 10.108], [10.15, 4.894, 11.279], [0.193, 3.733, 13.596], [4.453, 9.65, 7.136], [1.273, 7.833, 15.901], [8.537, 1.467, 6.687], [8.697, 7.019, 11.166], [3.495, 5.473, 12.339], [7.376, 3.233, 5.374], [0.946, 4.693, 7.376], [3.56, 2.336, 12.718], [5.754, 0.08, 10.931], [6.876, 3.673, 9.298], [5.668, 2.308, 6.899], [5.861, 0.174, 12.54], [1.711, 1.894, 10.481], [7.638, 4.477, 6.415], [7.605, 4.673, 10.36], [6.963, 2.124, 9.804], [7.037, 1.801, 6.159], [3.736, 7.984, 9.195], [0.605, 2.21, 13.151], [10.43, 10.294, 9.864], [4.227, 7.091, 6.788], [0.634, 2.072, 6.968], [2.06, 8.692, 7.269], [7.124, 7.172, 13.24], [3.899, 3.941, 12.801], [3.838, 5.782, 10.747], [7.464, 0.418, 12.883], [0.552, 2.254, 11.542], [6.107, 6.017, 17.2], [10.15, 5.696, 7.4], [8.685, 7.338, 12.779], [1.544, 3.213, 7.705], [5.978, 0.838, 9.546], [6.539, 0.26, 5.782], [0.088, 8.867, 9.102], [5.784, 6.479, 8.765], [7.687, 3.846, 7.913], [4.573, 2.698, 8.025], [5.63, 7.636, 12.721], [4.731, 6.924, 9.95], [0.469, 8.68, 7.52], [9.09, 5.178, 6.274], [5.638, 7.615, 11.091], [5.279, 3.87, 8.94], [5.406, 9.218, 13.11], [10.352, 9.984, 6.744], [3.158, 2.05, 11.173], [9.016, 10.435, 12.707], [9.738, 0.863, 8.874], [0.288, 5.147, 12.757], [5.798, 6.813, 7.157], [8.976, 5.591, 10.4], [4.536, 1.378, 8.981], [9.944, 0.983, 7.274], [3.575, 8.362, 7.606], [9.821, 6.322, 13.414], [6.461, 5.6, 6.328], [2.185, 1.959, 13.582], [6.073, 9.755, 6.999], [4.855, 1.376, 13.078], [9.519, 5.755, 8.893], [6.605, 8.215, 6.847], [3.15, 3.108, 7.364], [6.627, 10.364, 8.415], [1.504, 2.949, 9.293], [10.481, 7.232, 7.003], [4.652, 1.265, 25.808], [1.044, 5.993, 18.07], [1.15, 7.986, 27.198], [1.147, 9.24, 25.615], [8.146, 2.348, 21.886], [6.398, 5.402, 26.098], [4.673, 10.305, 21.963], [1.152, 6.515, 25.81], [6.398, 4.027, 27.568], [8.146, 9.242, 25.615], [9.899, 5.403, 26.098], [4.651, 2.734, 27.2], [7.978, 4.001, 15.257], [1.156, 3.671, 23.505], [9.903, 1.14, 22.268], [9.989, 5.135, 23.946], [8.149, 6.518, 25.808], [6.383, 2.561, 23.698], [2.916, 2.594, 23.759], [1.152, 3.989, 25.618], [6.397, 7.882, 23.606], [6.405, 10.404, 23.935], [2.959, 6.416, 22.32], [1.15, 8.952, 23.499], [2.87, 1.113, 22.316], [2.901, 1.587, 27.625], [2.899, 4.028, 27.576], [6.537, 6.262, 20.18], [8.114, 3.704, 23.503], [9.895, 1.588, 27.625], [2.901, 6.838, 27.626], [6.385, 5.079, 23.952], [1.166, 2.283, 21.983], [6.387, 6.363, 22.083], [4.62, 5.1, 22.036], [6.399, 9.278, 27.573], [8.15, 1.27, 25.799], [4.65, 6.517, 25.806], [2.933, 7.873, 23.768], [9.897, 0.152, 26.099], [4.671, 3.728, 23.479], [6.398, 6.836, 27.625], [9.899, 6.838, 27.624], [4.655, 9.241, 25.613], [4.646, 3.99, 25.617], [2.899, 0.152, 26.098], [1.137, 7.439, 22.052], [8.136, 10.357, 21.964], [1.148, 1.265, 25.815], [4.677, 8.975, 23.474], [4.651, 7.986, 27.198], [9.892, 10.409, 23.931], [2.9, 9.279, 27.567], [8.149, 2.736, 27.194], [6.425, 1.124, 22.252], [2.917, 10.393, 23.959], [8.149, 3.994, 25.612], [6.404, 1.585, 27.622], [8.148, 7.987, 27.199], [9.898, 4.03, 27.569], [6.402, 0.15, 26.097], [2.821, 5.131, 23.928], [9.89, 2.602, 23.732], [9.837, 6.428, 22.366], [8.134, 8.994, 23.46], [8.243, 7.607, 21.906], [1.149, 2.738, 27.202], [10.088, 1.042, 20.047], [2.9, 5.4, 26.102], [9.894, 9.279, 27.57], [9.873, 7.885, 23.807], [4.561, 7.612, 21.849], [4.758, 5.718, 19.077], [1.174, 10.299, 22.024], [6.357, 7.642, 16.764], [1.157, 3.626, 19.414], [3.27, 7.696, 17.91], [8.167, 1.298, 16.044], [8.021, 7.954, 16.417], [4.568, 1.412, 17.79], [1.152, 4.938, 21.83], [8.187, 7.628, 19.609], [7.875, 4.272, 19.989], [5.377, 8.019, 15.438], [8.548, 2.947, 16.452], [3.014, 5.666, 16.086], [9.962, 5.9, 20.158], [6.62, 0.407, 17.425], [8.242, 9.918, 18.692], [4.483, 8.869, 19.964], [8.173, 5.083, 22.083], [4.53, 1.865, 19.428], [9.91, 10.201, 18.958], [2.149, 6.819, 16.956], [3.134, 1.03, 20.06], [10.056, 0.958, 13.52], [6.08, 1.241, 19.977], [7.779, 3.287, 17.969], [10.225, 3.128, 16.606], [2.664, 6.062, 20.129], [9.135, 8.873, 13.267], [4.624, 2.315, 21.886], [0.003, 8.759, 19.626], [1.097, 5.209, 19.912], [4.381, 3.547, 19.418], [9.916, 9.214, 15.568], [5.916, 8.688, 18.084], [0.161, 10.464, 17.45]]}, "structure_after_r2SCAN": {"cell_angstrom": [10.5, 10.5, 33.0], "elements": "O O O O O O O O O O Si O O Si O Si O Si Si Si O O Si O Si Si O O O O O O O O O Si Si Si Si O O O O Si Si Si Si O O O O O O Si O Si Si Si O Si Si O O O Si O O O O O O O O O Hf O O Hf O O O O Hf Hf O Hf Hf O O O O O O O Hf Hf Hf O O O Hf O O O O Hf O O O O O Hf Hf O O O O Hf O O O Hf Hf O O Hf Hf O O O Hf O Hf O O Hf Hf O Hf O Hf O O O Na O Tc O O O O O O Na Na O Tc O O Na O Na O Tc Tc Tc O O O O O O O O O Tc O Na O O", "tags": "111111010110011001101100110001111110100000001100101011010100010101000000212212122222111121121111122112211112221212222211212122112222211111212211111111111111111111111111111111111111", "positions_angstrom": [[1.884, 5.583, 12.624], [4.432, 6.57, 13.126], [9.51, 10.253, 11.186], [1.444, 0.34, 10.112], [10.164, 4.886, 11.274], [0.184, 3.733, 13.613], [4.453, 9.65, 7.136], [1.422, 6.982, 16.33], [8.537, 1.467, 6.687], [8.705, 7.003, 11.145], [3.509, 5.454, 12.327], [7.376, 3.233, 5.374], [0.946, 4.693, 7.376], [3.578, 2.324, 12.711], [5.767, 0.068, 10.931], [6.876, 3.673, 9.298], [5.668, 2.308, 6.899], [5.877, 0.149, 12.543], [1.714, 1.898, 10.488], [7.638, 4.477, 6.415], [7.613, 4.661, 10.363], [6.962, 2.123, 9.798], [7.037, 1.801, 6.159], [3.736, 7.984, 9.195], [0.618, 2.21, 13.172], [10.426, 10.293, 9.868], [4.227, 7.091, 6.788], [0.634, 2.072, 6.968], [2.06, 8.692, 7.269], [7.128, 7.125, 13.207], [3.937, 3.927, 12.761], [3.836, 5.781, 10.737], [7.478, 0.383, 12.879], [0.578, 2.28, 11.56], [6.236, 5.095, 16.864], [10.15, 5.696, 7.4], [8.687, 7.317, 12.75], [1.544, 3.213, 7.705], [5.978, 0.838, 9.546], [6.539, 0.26, 5.782], [0.088, 8.867, 9.102], [5.784, 6.479, 8.765], [7.687, 3.846, 7.913], [4.573, 2.698, 8.025], [5.638, 7.615, 12.706], [4.728, 6.921, 9.945], [0.469, 8.68, 7.52], [9.09, 5.178, 6.274], [5.635, 7.619, 11.08], [5.279, 3.87, 8.94], [5.431, 9.188, 13.13], [10.352, 9.984, 6.744], [3.165, 2.039, 11.168], [9.033, 10.405, 12.726], [9.738, 0.863, 8.874], [0.303, 5.127, 12.75], [5.798, 6.813, 7.157], [8.984, 5.572, 10.397], [4.536, 1.378, 8.981], [9.944, 0.983, 7.274], [3.575, 8.362, 7.606], [9.834, 6.313, 13.407], [6.461, 5.6, 6.328], [2.206, 1.98, 13.58], [6.073, 9.755, 6.999], [4.862, 1.349, 13.062], [9.519, 5.755, 8.893], [6.605, 8.215, 6.847], [3.15, 3.108, 7.364], [6.627, 10.364, 8.415], [1.504, 2.949, 9.293], [10.481, 7.232, 7.003], [5.225, -0.241, 25.777], [1.613, 4.692, 18.014], [1.723, 6.48, 27.167], [1.72, 7.734, 25.583], [8.733, 0.888, 21.871], [6.972, 3.895, 26.066], [5.235, 8.851, 21.941], [1.725, 5.008, 25.779], [6.971, 2.52, 27.536], [8.719, 7.736, 25.584], [10.473, 3.897, 26.066], [5.225, 1.228, 27.168], [7.987, 2.419, 15.37], [1.729, 2.157, 23.513], [10.467, -0.342, 22.254], [10.592, 3.638, 23.877], [8.722, 5.011, 25.776], [6.951, 1.08, 23.667], [3.493, 1.087, 23.755], [1.726, 2.482, 25.587], [6.963, 6.385, 23.55], [6.973, 8.902, 23.899], [3.565, 4.967, 22.3], [1.72, 7.461, 23.478], [3.448, -0.363, 22.299], [3.475, 0.081, 27.594], [3.472, 2.522, 27.545], [7.118, 4.725, 20.121], [8.694, 2.226, 23.469], [10.468, 0.082, 27.594], [3.475, 5.332, 27.594], [6.965, 3.592, 23.884], [1.739, 0.815, 21.962], [6.947, 4.875, 22.028], [5.174, 3.638, 22.007], [6.972, 7.772, 27.542], [8.723, -0.236, 25.768], [5.223, 5.01, 25.775], [3.516, 6.369, 23.742], [10.47, -1.354, 26.067], [5.237, 2.247, 23.448], [6.972, 5.329, 27.593], [10.473, 5.332, 27.592], [5.229, 7.735, 25.582], [5.22, 2.483, 25.585], [3.472, -1.354, 26.066], [1.707, 5.916, 22.016], [8.698, 8.889, 21.934], [1.722, -0.242, 25.783], [5.256, 7.504, 23.442], [5.224, 6.48, 27.166], [10.466, 8.895, 23.891], [3.473, 7.773, 27.535], [8.723, 1.23, 27.163], [7.0, -0.343, 22.229], [3.486, 8.882, 23.921], [8.723, 2.488, 25.581], [6.977, 0.079, 27.591], [8.722, 6.48, 27.168], [10.471, 2.523, 27.538], [6.975, -1.357, 26.066], [3.366, 3.633, 23.865], [10.463, 1.098, 23.73], [10.366, 4.989, 22.339], [8.685, 7.523, 23.431], [8.811, 6.164, 21.841], [1.723, 1.232, 27.171], [10.68, -0.404, 20.053], [3.474, 3.894, 26.071], [10.468, 7.773, 27.539], [10.425, 6.384, 23.78], [5.118, 6.163, 21.78], [5.38, 4.303, 18.879], [1.753, 8.811, 22.009], [6.566, 6.764, 16.703], [1.674, 2.315, 19.206], [3.79, 6.445, 17.871], [8.857, -0.209, 15.973], [8.154, 6.977, 16.099], [5.295, -0.017, 17.844], [1.742, 3.387, 21.696], [8.492, 6.394, 19.562], [8.436, 2.773, 19.947], [5.463, 7.503, 15.657], [9.007, 1.487, 16.354], [3.134, 4.898, 15.654], [10.566, 4.504, 20.064], [7.641, -0.851, 17.975], [9.444, 8.222, 18.4], [4.703, 7.544, 19.907], [8.773, 3.619, 22.032], [5.151, 0.456, 19.46], [10.975, 8.901, 18.826], [2.496, 5.788, 16.952], [3.725, -0.39, 20.029], [10.063, 0.957, 13.497], [6.728, -0.132, 20.036], [8.454, 1.59, 18.009], [10.605, 2.027, 16.216], [3.249, 4.627, 20.023], [9.15, 8.829, 13.239], [5.177, 0.867, 21.843], [1.474, 7.668, 19.376], [1.682, 3.82, 19.921], [4.936, 2.133, 19.404], [10.056, 8.289, 15.586], [6.535, 7.54, 18.278], [1.092, 9.628, 17.438]]}, "run_times": ["melt and quench of 2 cells with the learned potential PET-MAD, 64 runs (180 atoms): 3,535 to 6,091 s each on 4 vCPUs (AMD EPYC).", "r²SCAN relaxation, 128 runs (180 atoms): 208 to 1,401 s each on 16 vCPUs (AMD EPYC, Intel Xeon).", "HSE06 single point (180 atoms): 2,008 s on 16 vCPUs (AMD EPYC)."]}